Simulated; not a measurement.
{"formula": "Pd2Ge3", "space_group": "Pnma", "property": "electric field gradients and quadrupole couplings", "method": {"name": "r²SCAN", "program": "our DFT code", "known_error": "In our tests on 74 crystals, 83 quadrupole couplings of various elements lay typically 10% from the measured ones, and within 25% four times in five, though small ones can be far off."}, "notes": ["The gradients are for atoms at rest. Vzz is the tensor's principal value of largest size. A coupling is the size of eQVzz/h, for the isotope's tabulated quadrupole moment Q (Stone, IAEA, INDC(NDS)-0833, 2021). A site's number counts its element's sites in the structure's order."], "caution": "Some of these results are doubtful; see the notes after them.", "structure": {"cell": {"a": 16.778, "b": 3.245, "c": 6.328}, "sites": [["Pd", "4c", 0.0036, 0.25, 0.1918], ["Pd", "4c", 0.3303, 0.25, 0.2013], ["Ge", "4c", 0.0696, 0.25, 0.5484], ["Ge", "4c", 0.2723, 0.25, 0.8344], ["Ge", "4c", 0.3875, 0.25, 0.579]], "relaxed_in": "r²SCAN", "starting_structure": "a guess, made by putting other elements into another crystal's structure, and relaxing or resizing it with learned potentials"}, "values": {"sites": {"Pd1": {"Vzz_1e21_V_per_m2": -3.26, "asymmetry": 0.47, "isotope": "105Pd", "quadrupole_coupling_size_MHz": 52.0, "highest_NQR_line_MHz": 15.0}, "Pd2": {"Vzz_1e21_V_per_m2": 4.91, "asymmetry": 0.12, "isotope": "105Pd", "quadrupole_coupling_size_MHz": 78.4, "highest_NQR_line_MHz": 23.5}, "Ge1": {"Vzz_1e21_V_per_m2": -9.57, "asymmetry": 0.18, "Vzz_axis": "towards a neighbouring Pd", "isotope": "73Ge", "quadrupole_coupling_size_MHz": 45.3, "highest_NQR_line_MHz": 7.54}, "Ge2": {"Vzz_1e21_V_per_m2": -7.37, "asymmetry": 0.82, "Vzz_axis": "at 40° to its shortest bond (to Pd)", "isotope": "73Ge", "quadrupole_coupling_size_MHz": 34.9, "highest_NQR_line_MHz": 5.49}, "Ge3": {"Vzz_1e21_V_per_m2": 12.2, "asymmetry": 0.98, "isotope": "73Ge", "quadrupole_coupling_size_MHz": 58.0, "highest_NQR_line_MHz": 8.88}}}, "ground_state": {"method": "r²SCAN", "program": "our DFT code", "energy_above_hull_meV_per_atom": 78, "magnetic_order": "none"}, "notes_on_the_results": {"notes": ["By Löwdin's projections, Ge1's p orbital along the axis of Vzz holds 0.98 electrons, and the two across it 0.81 each on average; Ge2's p orbital along the axis of Vzz holds 0.95 electrons, and the two across it 0.81 each on average; Ge3's p orbital along the axis of Vzz holds 0.74 electrons, and the two across it 0.94 each on average. These counts move charge from anions to cations, so they compare only between sites with like neighbours, and to about 0.03 electron. In our tests an imbalance of under 0.2 electron followed the gradient poorly.", "The gradient at Pd1 and Pd2 is what is left of large parts that cancel. In our repeats of gradients over 0.3 × 10²¹ V/m² that passed our other checks, our DFT code's and VASP's sizes differed by over a quarter at 3 of 36 sites of Pd and 12 of 55 of Pt.", "At Pd1 and Pd2, a coarser mesh of k-points may change the gradient by up to a quarter, or by 0.04 × 10²¹ V/m² where it is small.", "Where the asymmetry is near 1, Vzz's sign and axis say little."]}, "run_times": {"this_property": ["Our DFT code, r²SCAN single point with electric field gradients, 2 runs (20 atoms): 21 s (264 k-points) and 32 s (576 k-points) on 16 vCPUs (AMD EPYC).", "Our DFT code, r²SCAN single point (20 atoms, 264 k-points): 33 s on 16 vCPUs (AMD EPYC).", "Together these used 23 vCPU-minutes."]}}